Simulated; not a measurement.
{"formula": "Hf4GaC2Sb", "space_group": "P-6m2", "property": "relaxed structure and formation energy", "method": {"name": "r²SCAN", "program": "dft", "known_error": "On alloys and other crystals with few anions or none in our tests, it missed measured formation enthalpies by 0.05 eV per atom and volumes by 1.5% on average. Its competing phases and elements may have used any of our builds. Put on one zero, their energies agreed within 0.13 meV per atom in nine of ten, but about one magnetic run in fifty ended in another state."}, "notes": ["A learned potential took the relaxation's first steps, and DFT finished it. No distortion of lower symmetry was looked for, except any that an order of spins or orbitals brings, so the crystal may be unstable against one.", "The values with spin–orbit coupling rest on a further run, with no atom moved. All the others leave it out.", "The hull is built from a list of measured and predicted phases of these elements, in the same method. Most of those were relaxed by a learned potential and then loosely by DFT, which in a few left the potential's cell as it was.", "In our tests the cohesive energies of 22 transition metals missed by 0.4 eV per atom on average, and a compound carries its elements' errors in proportion.", "The states at the Fermi level are averaged over about 0.1 eV.", "A label such as Hf1 counts that element's sites, in the structure's order.", "Our list of phases has no other structure of this formula, so none was compared."], "structure": {"cell": {"a": 3.336, "c": 13.896}, "sites": [["Hf", "2g", 0, 0, 0.3354], ["Hf", "2h", "1/3", "2/3", 0.1591], ["Ga", "1a", 0, 0, 0], ["C", "2i", "2/3", "1/3", 0.2476], ["Sb", "1d", "1/3", "2/3", 0.5]], "relaxed_in": "r²SCAN", "before_relaxation": {"source": "a calculated one from the Open Quantum Materials Database", "space_group": "P-6m2", "cell": {"a": 3.337, "c": 14.024}, "sites": [["Hf", "2g", 0, 0, 0.3349], ["Hf", "2h", "1/3", "2/3", 0.16], ["Ga", "1a", 0, 0, 0], ["C", "2i", "2/3", "1/3", 0.2476], ["Sb", "1d", "1/3", "2/3", 0.5]]}}, "values": {"formation_energy_eV_per_atom": -0.825, "energy_above_hull_meV_per_atom": 47, "cohesive_energy_eV_per_atom": 6.58, "band_gap_eV": 0.0, "states_at_fermi_level_per_eV_per_atom": 0.34, "unenhanced_sommerfeld_coefficient_mJ_per_K2_per_mol_of_atoms": 0.81, "density_g_per_cm3": 11.52, "volume_Å3_per_atom": 16.74, "magnetic_order": "none", "formation_energy_with_spin_orbit_eV_per_atom": -0.826, "band_gap_with_spin_orbit_eV": 0.0, "states_at_fermi_level_with_spin_orbit_per_eV_per_atom": 0.36, "dimensions_of_bonding": 3, "is_polar": false, "nearest_neighbours_Å": {"Hf–C": 2.28, "Hf–Ga": 2.93, "Hf–Sb": 2.99}, "neighbours": {"Hf1": "3 C at 2.28 Å, 3 Sb at 2.99 Å and 9 Hf (3 at 3.12 and 6 at 3.34 Å)", "Hf2": "3 C at 2.28 Å, 3 Ga at 2.93 Å and 9 Hf (3 at 3.12 and 6 at 3.34 Å)", "Ga": "6 Hf at 2.93 Å and 6 Ga at 3.34 Å [anticuboctahedron]", "C": "6 Hf at 2.28 Å [CHf₆ octahedron, angles 86 to 94°]", "Sb": "6 Hf at 2.99 Å and 6 Sb at 3.34 Å [anticuboctahedron]"}, "lowest_mixture_of_other_formulas": [{"formula": "Hf3GaC2", "space_group": "P6_3/mmc", "share_of_atoms": 0.75, "formation_energy_eV_per_atom": -0.954, "structure_is_from": "Alexandria"}, {"formula": "HfSb", "space_group": "Cmcm", "share_of_atoms": 0.25, "formation_energy_eV_per_atom": -0.624, "structure_is_from": "the Materials Project"}], "energy_above_that_mixture_meV_per_atom": 47}, "notes_on_the_results": {"notes": ["Through its 3 C, each Hf shares edges with 3 Hf, and corners with 9 Hf (Hf–C–Hf 94 to 180°). That count leaves out Ga and Sb.", "The formation energy is relative to hcp Hf, α-Ga, graphite and rhombohedral Sb.", "No lower state came from starting with parallel or opposed spins."]}, "run_times": {"relaxation_and_ground_state": ["The learned potential PET-MAD, first guess at the structure, which DFT may not use (8 atoms): 14 s on 4 vCPUs (AMD EPYC).", "r²SCAN single point, 9 runs (8 atoms): from 9 s (363 k-points, light settings) to 21 s (900 k-points) on 4 vCPUs (AMD EPYC), summing to 2.1 min.", "r²SCAN single point, 3 runs (16 atoms, spin-polarised, light settings): from 11 s (242 k-points) to 39 s (288 k-points) on 16 vCPUs (AMD EPYC), summing to 72 s.", "r²SCAN relaxation (8 atoms, 363 k-points, 5 steps): 21 s on 4 vCPUs (AMD EPYC).", "r²SCAN relaxation (8 atoms, 900 k-points, 4 steps): 16 s on 16 vCPUs (AMD EPYC).", "r²SCAN single point with band energies (8 atoms, 432 k-points, bands at 150 k-points): 26 s on 4 vCPUs (AMD EPYC).", "r²SCAN single point with density of states (8 atoms, 243 k-points, 1,944-point k-mesh for the density of states): 26 s on 4 vCPUs (AMD EPYC).", "r²SCAN+SOC single point with density of states (8 atoms, 243 k-points, 1,944-point k-mesh for the density of states): 27 s on 16 vCPUs (AMD EPYC).", "Together these used 45 vCPU-minutes."]}}